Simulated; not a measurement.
{"formula": "GaAlF6", "space_group": "R-3", "property": "point defect", "of": {"defect": "Mg on Al's site"}, "method": {"name": "HSE06 supercell at one k-point, with the atoms held where r²SCAN left them after a search in PBEsol, and corrected for its size", "program": "VASP 6.6.1, with our DFT code for the band gap and the permittivities, and pydefect 0.10.1 for the correction", "known_error": "Only two deep acceptors' levels were checked, which were 0.06 and 0.13 eV deeper than measured; it binds localised holes less deeply than our study in r²SCAN, by up to 2 eV in the widest gaps."}, "notes": ["Charges from +1 to −1 were calculated, in a supercell of 64 atoms whose images lie 9.8 Å apart. There, at one mean-value k-point, away from Γ, VASP relaxed twelve defect structures with PBEsol, and then, with r²SCAN, the best at each charge that the defect held. A relaxation stops, often at its first step in the second functional, once it is predicted to gain under 4 meV more in the first or 8 meV in the second, and that gain is counted. One that runs out of steps may have up to 50 meV left. The size correction (after Kumagai and Oba) uses a static permittivity of 5.2 to 5.7 by axis.", "Only the nearest neighbours are listed, so longer bonds may be left out.", "The remaining notes are on the crystal's structure and ground state.", "The gap of a halide in r²SCAN is typically 25 to 35% too narrow, by our tests."], "caution": "Some of these results are doubtful; see the notes after them.", "structure": {"cell": {"a": 4.903, "c": 12.792}, "sites": [["Ga", "3a", 0, 0, 0], ["Al", "3b", 0, 0, 0.5], ["F", "18f", 0.0082, 0.3986, 0.2481]], "relaxed_in": "r²SCAN", "starting_structure": "a calculated one from the Alexandria database"}, "values": {"host_band_gap_eV": 8.92, "stable_charges": [0, -1], "further_charges_may_be_stable": true, "transition_levels": [{"charges": "0/-1", "above_valence_band_eV": 1.23, "below_conduction_band_eV": 7.7}]}, "ground_state": {"method": "r²SCAN", "program": "our DFT code", "energy_above_hull_meV_per_atom": 4, "magnetic_order": "none"}, "notes_on_the_results": {"notes": ["VASP then ran HSE06 on two of the defect's structures and on the perfect cell, with the atoms held. Those are the states that were stable in r²SCAN or might become so, and the hybrid hasn't tested any other charge. The valence-band top is the perfect cell's highest level, moved by r²SCAN's step from its k-point to the true top, and the gap of 8.9 eV is HSE06's by our DFT code.", "As the Fermi level rises through the gap, the defect's charge goes from 0 to −1. (0/−1) lies 1.23 eV above the valence-band top and 7.70 eV below the conduction-band bottom. No positive state was found to be stable in the gap (but no starting structure put a second hole into the first one's distortion).", "Counting from the valence-band top, the study from r²SCAN's energies, in the same gap, has (0/−1) at 3.08 eV. That study's energy at a charge of 0 isn't plain r²SCAN's, whose self-interaction tends to spread a carrier. The trapped hole's energy is taken from its orbital, as calculated in the same structure without that carrier.", "At a charge of −1, it has 6 F at 1.93 Å, where Al had 6 F at 1.81 Å. At a charge of 0, with one unpaired electron and 80% of the atoms' spin on one F, it has 6 F at 1.85 to 2.16 Å, where Al had 6 F at 1.81 Å.", "With self-interaction taken out, the study in r²SCAN traps a hole 3.08 eV from the valence-band top, at a charge of 0. Methods can differ by half an eV or more on such a carrier, even on one structure.", "HSE06 often makes so wide a gap too narrow, by a few tenths of an eV or, in the widest, by over 2 eV, so levels may lie further from one edge or both than is given, and one just inside the true gap may be missed."]}, "run_times": {"this_property": ["Our DFT code, r²SCAN single point (8 atoms, 100 k-points): 5 s on 4 vCPUs (AMD EPYC).", "Our DFT code, HSE06 single point with band energies (8 atoms, 4×4×4 k-mesh, bands at 1 k-point): 15 s on 16 vCPUs (AMD EPYC).", "Our DFT code, r²SCAN single point with band energies (8 atoms, 6×6×6 k-mesh, bands at 4 k-points): 6 s on 4 vCPUs (AMD EPYC).", "Our DFT code, r²SCAN DFPT Γ-point phonons, permittivity and Born charges with their ground state (8 atoms, 100 k-points, further k-points of its own for the field's response): 11 s on 16 vCPUs (AMD EPYC).", "pydefect, finite-size charge corrections, 17 runs: 1 to 3 s each on 4 vCPUs, summing to 35 s.", "Its runs, timed or not, include those on the perfect crystal, and the semilocal search for the defect's structures."]}}